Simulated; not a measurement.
{"formula": "Y3Co2Ni", "space_group": "P4/mmm", "property": "magnetic ground state among collinear orders", "method": {"name": "r²SCAN", "program": "dft", "known_error": "On metals of V to Ni other than oxides and halides in our tests, it told rightly whether a magnet has a net moment or is an antiferromagnet in 82 of 96, made strong magnets' net moments 14% too large on average, and gave moments to 13 of 22 that have no magnetic order. Its competing phases and elements may have used any of our builds. Put on one zero, their energies agreed within 0.13 meV per atom in nine of ten, but about one magnetic run in fifty ended in another state."}, "notes": ["The moments are spins alone, and a site's is that within a sphere whose radius is about 0.4 of its atom's shortest bond.", "A label such as Y1 counts that element's sites, in the structure's order.", "The polarisation is averaged over about 0.1 eV.", "Moments that are too large can reverse the polarisation's sign, as they do in iron.", "r²SCAN puts the magnetic metals Cr, Fe and Co too low in energy beside many of their compounds, so one that has been made can seem unstable, most of all where that element is among its competing phases.", "In our tests r²SCAN made most magnetic metals' net moments too large, a few by over half. A weak moment can be several times too large, and even a large one may not be real."], "caution": "Some of these results are doubtful; see the notes after them.", "structure": {"cell": {"a": 3.389, "c": 10.1}, "sites": [["Y", "1a", 0, 0, 0], ["Y", "2g", 0, 0, 0.3331], ["Co", "2h", 0.5, 0.5, 0.1709], ["Ni", "1d", 0.5, 0.5, 0.5]], "relaxed_in": "r²SCAN", "starting_structure": "a calculated one from the Alexandria database"}, "values": {"magnetic_order": "ferromagnetic", "kind_of_order_is_decided_in_this_method": true, "net_moment_μB_per_formula_unit": 1.15, "magnetisation_T": 0.12, "site_moments_μB": {"Y1": -0.3, "Y2": -0.17, "Co": 1.39, "Ni": 0.13}, "spin_polarisation_at_fermi_level_percent": 37, "list_of_orders": [{"order": "parallel spins", "energy_meV_per_magnetic_atom": 0}, {"order": "spins opposed in none of the Co–Co pairs at 3.39 Å, none at 3.45 Å and all at 6.63 Å", "energy_meV_per_magnetic_atom": 41}, {"order": "spins opposed in none of the Co–Co pairs at 3.39 Å, all at 3.45 Å and none at 6.63 Å", "energy_meV_per_magnetic_atom": 43}, {"order": "spins opposed in half of the Co–Co pairs at 3.39 Å, none at 3.45 Å and none at 6.63 Å", "energy_meV_per_magnetic_atom": 45}, {"order": "spins opposed in all of the Co–Co pairs at 3.39 Å, none at 3.45 Å and none at 6.63 Å", "energy_meV_per_magnetic_atom": 159}]}, "ground_state": {"method": "r²SCAN", "program": "dft", "energy_above_hull_meV_per_atom": 25}, "notes_on_the_results": {"notes": ["By their coarse meshes of k-points, the list's energies can be several meV off.", "The opposed moments on Y are too small to count in the order's name, and over 0.5 μB they would make it ferrimagnetic.", "This is the lowest state found from 14 collinear starts. The list's distances and energies, per Co, are from rougher runs with fewer k-points, on the structure relaxed from parallel spins. With the two compared states relaxed and with the full k-points, the best other state lies 39 meV per Co higher. The list leaves out further states, from +49 up."]}}